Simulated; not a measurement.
{"formula": "RbSrMoF6", "space_group": "Imma", "property": "magnetic ground state among collinear orders", "method": {"name": "r²SCAN+U (U = 2.7 eV on Mo)", "program": "dft", "known_error": "On oxides and halides with a U in our tests, it told rightly whether a magnet has a net moment or is an antiferromagnet in 158 of 184, missed measured ordered moments by 0.3 μB on average, and gave an order to 10 of 11 that really have none. Its competing phases and elements may have used any of our builds. Put on one zero, their energies agreed within 0.13 meV per atom in nine of ten, but about one magnetic run in fifty ended in another state."}, "notes": ["The moments are spins alone, and a site's is that within a sphere whose radius is about 0.4 of its atom's shortest bond. That holds only a third to three quarters of a 4d or 5d ion's spin.", "A label such as F1 counts that element's sites, in the structure's order.", "The gap in r²SCAN+U may be too narrow, but a U on Mo or W can also open a gap in a crystal that is really a metal."], "caution": "Some of these results are doubtful; see the notes after them.", "values": {"magnetic_order": "ferromagnetic", "kind_of_order_is_decided_in_this_method": false, "net_moment_μB_per_formula_unit": 3.0, "magnetisation_T": 0.22, "site_moments_μB": {"Mo": 1.71, "F1": 0.03, "F3": 0.04}, "list_of_orders": [{"order": "spins opposed in none of the Mo–Mo pairs at 3.79 Å and all at 6.66 Å", "energy_meV_per_magnetic_atom": 0.0}, {"order": "spins opposed in none of the Mo–Mo pairs at 3.79 Å and half at 6.66 Å", "energy_meV_per_magnetic_atom": 0.0}, {"order": "parallel spins", "energy_meV_per_magnetic_atom": 0}, {"order": "spins opposed in half of the Mo–Mo pairs at 3.79 Å and half at 6.66 Å", "energy_meV_per_magnetic_atom": 0.9}, {"order": "spins opposed in all of the Mo–Mo pairs at 3.79 Å and half at 6.66 Å", "energy_meV_per_magnetic_atom": 1.9}]}, "structure": {"cell": {"a": 7.578, "b": 7.967, "c": 10.671}, "sites": [["Rb", "4e", 0, 0.25, 0.5982], ["Sr", "4a", 0, 0, 0], ["Mo", "4c", 0.25, 0.25, 0.25], ["F", "4e", 0, 0.25, 0.1675], ["F", "4e", 0, 0.25, 0.8803], ["F", "16j", 0.2159, 0.0692, 0.3833]], "relaxed_in": "r²SCAN+U (U = 2.7 eV on Mo)", "starting_structure": "a calculated one from the Alexandria database"}, "ground_state": {"method": "r²SCAN+U", "program": "dft", "energy_above_hull_meV_per_atom": 45}, "notes_on_the_results": {"notes": ["By their coarse meshes of k-points, the list's energies can be several meV off.", "The magnetic order is undecided, since the lowest states are too close to rank with confidence. One of them has opposed spins and no net moment, and the values are for another.", "This is the lowest state found from eight collinear starts. The list's distances and energies, per Mo, are from rougher runs with fewer k-points, on the structure relaxed from parallel spins. With the full k-points, and relaxed only where that promised a gain, the best other state lies within 0.1 meV per Mo of it. The gap depends on the order: in r²SCAN+U and on the same k-points, another state, with opposed spins and no net moment, has a gap that is 0.08 eV wider. In the rougher runs, an opposed order at +1.9 meV per Mo has a gap in r²SCAN+U that is 0.36 eV wider than parallel spins'. The list leaves out further states, from +1.9 up."]}}